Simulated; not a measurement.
{"formula": "BaCu2GaGe", "space_group": "P4/nmm", "property": "optical response and colour of a metal", "method": {"name": "r²SCAN", "program": "dft", "known_error": "In our tests on 21 metals, its reflectance near 633 nm missed the measured one by 4 percentage points in the median, but by 19 to 28 in copper, TiN and AuAl₂, and in an earlier test by 38 in VN."}, "notes": ["The spectrum is that of independent particles, without local fields or spin–orbit coupling. The free electrons' damping isn't calculated, but taken as 0.1 eV. The transitions between bands are smeared by 0.1 eV, and their lifetimes, which would smooth peaks and dips, are left out.", "A reflectance is a flat surface's at normal incidence, and the colour is that of its mirror reflection in daylight. They and ε are means over polarisations. The film is free-standing and has that mean ε, and the sunlight is AM1.5G. The sphere is far smaller than the wavelength, and a value for a range is a mean over photon energy. The dip is the lowest clear local minimum from 390 to 750 nm, and its place is only rough.", "r²SCAN puts the filled d bands of Cu too high, so any transitions from them begin too low, in a true metal by some tenths of an eV.", "The lowest plasmon is taken as the first energy at which ε₁ rises through zero with an ε₂ under 2, or under 5 if that zero is sharp. The strongest peak of energy loss can lie far higher. Over 8 eV ε₁ often grazes zero, so the plasmon can be many eV wide, and another zero could have counted. Its energy hasn't been tested against measurement."], "structure": {"origin_choice": 2, "cell": {"a": 4.375, "c": 10.508}, "sites": [["Ba", "2c", 0.25, 0.25, 0.2446], ["Cu", "2a", 0.75, 0.25, 0], ["Cu", "2c", 0.25, 0.25, 0.6248], ["Ga", "2b", 0.75, 0.25, 0.5], ["Ge", "2c", 0.25, 0.25, 0.8832]], "relaxed_in": "r²SCAN", "starting_structure": "a calculated one from the Open Quantum Materials Database"}, "values": {"unscreened_plasma_energy_of_free_electrons_eV": 4.5, "least_unscreened_plasma_energy_over_polarisations_eV": 3.34, "polarisation_of_plasmon_and_onset": "across c", "lowest_plasmon_eV": 12.22, "interband_onset_eV": null, "reflectance_percent": {"450 nm": 33, "550 nm": 55, "633 nm": 63, "650 nm": 64}, "permittivity_at_633_nm": {"ε1": -7.9, "ε2": 11}, "dip_in_reflectance": {"wavelength_nm": 440, "reflectance_percent": 32}, "interband_ε2": {"0.5 eV": 60, "0.75 eV": 42, "1 eV": 30, "1.25 eV": 25, "1.5 eV": 18, "2 eV": 10, "3 eV": 8.2, "5 eV": 6.2}, "plasmonic_quality_−ε1/ε2_at_633_nm": 0.7, "colour_CIELAB": {"L*": 79, "a*": 1, "b*": 22, "C*": 22}, "sunlight_absorbed_by_an_opaque_piece_percent": 38, "daylight_through_a_10_nm_film_percent": 43, "width_of_hyperbolic_range_eV": 0.0, "absorption_of_a_small_sphere_in_water_um2_per_um3": {"400 to 700 nm": 27, "700 to 1350 nm": 5.5}, "mean_interband_ε2_from_800_to_2500_nm": 33}, "ground_state": {"method": "r²SCAN", "program": "dft", "energy_above_hull_meV_per_atom": 103, "magnetic_order": "none"}, "notes_on_the_results": {"notes": ["The free electrons' plasma energy is 4.50 eV (5.0 across c and 3.3 along c). The plasmon is given for light polarised across c, where the crystal conducts best. That polarisation's ε₁ first rises through zero at 2.79 eV, but with an ε₂ of 7.0 that is too damped to count as a plasmon. The lowest zero that is sharp, or has little loss, is the plasmon at 12.22 eV.", "Up to 8 eV, the mean ε₂ of the transitions between bands has a local peak of 10 at 3.4 eV. For light polarised across c, the ε₂ of the transitions between bands is already over 1 at 0.3 eV, the lowest energy that is looked at, so no onset is given. A clear window, in which it stays under 1 just above the plasmon, is looked for only where the plasmon lies under 5 eV.", "At 633 nm, depending on the polarisation, it reflects 62% across c and 65% along c, a contrast of 3 points.", "Between 0.5 and 5 eV, a small sphere of it in water absorbs with its most prominent peak at 2.56 eV, where its cross-section for each volume is 35 μm² per μm³ and ε is −3.1 + 7.5i for the polarisation that absorbs most. By 5 eV that cross-section has risen further, to 83. The sphere's plasmon needs ε₁ near −3.5 and a small ε₂.", "From 3.40 eV to 4.21 eV, ε₁ is negative for one polarisation and positive for another, and that is the widest of several such stretches. But to count as hyperbolic it has to be larger in size than ε₂ in both, and no such range is 0.05 eV wide. Within that stretch it comes nearest at 3.89 eV, where ε is −2.1 + 9.0i across c and 2.2 + 9.4i along c."]}, "run_times": {"this_property": ["r²SCAN single point with independent-particle optics (10 atoms, 294 k-points, 147-point k-mesh for the optics, 146 bands, k·p interpolation between the k-points): 1.7 min on 4 vCPUs (Intel Xeon)."]}}